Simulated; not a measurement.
{"formula": "GaAlTe2", "space_group": "P-6m2", "property": "Seebeck coefficient against doping and temperature", "of": {"carriers": "holes"}, "method": {"name": "Boltzmann equation at a constant relaxation time, on HSE06's bands with spin–orbit coupling, as our own script fitted them to its levels and r²SCAN's", "program": "The DFT code and BoltzTraP2 26.3.1", "known_error": "In our tests on 16 doped crystals with gaps under 1 eV in r²SCAN, it missed 66 measured coefficients by 20 μV/K in the median, and nine in ten by under 70. Our checks add no k-points between the lines that a note describes, so a value can occasionally be off by several times what they show, above all where many bands cross near an edge, as in a supercell."}, "notes": ["Each mass is that of one parabolic band with as many holes and the same conductivity or Seebeck coefficient.", "The values without an axis are for grains of all orientations side by side.", "While one sign of carrier conducts, the coefficient depends on how the relaxation time changes with energy, and not on its length. The second set of values has scattering in proportion to the density of states, which in doped crystals missed measurements by more, nearly always falling short, and sometimes had the wrong sign.", "The highest power factor is sought among the dopings of 10¹⁷ to 10²¹ per cm³ that give the coefficient the carriers' own sign, and leave the Fermi level within 0.5 eV of the gap.", "Doping only moves the Fermi level in the static crystal's bands, which is crude at 10²¹ per cm³. Phonon drag and polarons are left out, and whether the crystal can be so doped or so heated isn't calculated.", "The remaining notes are on the crystal's structure and ground state.", "Without spin–orbit coupling, a narrow gap in r²SCAN+rVV10 of a compound of Sb, Te, Hg or Tl can be too wide as well as too narrow."], "caution": "Some of these results are doubtful; see the notes after them.", "structure": {"cell": {"a": 4.076, "c": 17.142}, "sites": [["Ga", "2g", 0, 0, 0.0708], ["Al", "2h", "1/3", "2/3", 0.4253], ["Te", "2g", 0, 0, 0.3513], ["Te", "2i", "2/3", "1/3", 0.144]], "relaxed_in": "r²SCAN+rVV10", "starting_structure": "a calculated one, made by putting other elements into a structure from the Materials Project or the Crystallography Open Database and relaxing it with the learned potential PET-OMat"}, "values": {"net_doping_per_cm3": [1e+18, 1e+19, 1e+20, 1e+21], "seebeck_coefficient_microvolt_per_K": {"300 K": [378, 192, 62, null], "600 K": [476, 282, 116, null], "900 K": [526, 336, 156, null]}, "seebeck_coefficient_with_scattering_by_density_of_states_microvolt_per_K": {"300 K": [323, 142, 32, null], "600 K": [416, 224, 70, null], "900 K": [469, 276, 104, null]}, "seebeck_coefficient_by_axis_microvolt_per_K": {"a": {"300 K": [379, 194, 68, null], "600 K": [483, 289, 126, null], "900 K": [528, 350, 173, null]}, "c": {"300 K": [378, 192, 60, null], "600 K": [473, 279, 111, null], "900 K": [525, 330, 148, null]}}, "conductivity_over_relaxation_time_1e18_per_ohm_m_s": {"300 K": [0.088, 0.86, 7.2, null], "600 K": [0.079, 0.77, 6.9, null], "900 K": [0.072, 0.71, 6.5, null]}, "conductivity_over_relaxation_time_by_axis_1e18_per_ohm_m_s": {"a": {"300 K": [0.036, 0.35, 3.1, null], "600 K": [0.033, 0.33, 3.1, null], "900 K": [0.032, 0.31, 3.0, null]}, "c": {"300 K": [0.19, 1.9, 15, null], "600 K": [0.17, 1.7, 14, null], "900 K": [0.15, 1.5, 13, null]}}, "undoped_seebeck_coefficient_microvolt_per_K": {"600 K": 68, "900 K": 26}, "undoped_seebeck_coefficient_with_scattering_by_density_of_states_microvolt_per_K": {"600 K": 598, "900 K": 382}, "undoped_seebeck_coefficient_by_axis_microvolt_per_K": {"a": {"600 K": -536, "900 K": -398}, "c": {"600 K": 802, "900 K": 581}}, "undoped_conductivity_over_relaxation_time_1e18_per_ohm_m_s": {"600 K": 0.00014, "900 K": 0.0086}, "undoped_conductivity_over_relaxation_time_by_axis_1e18_per_ohm_m_s": {"a": {"600 K": 0.00012, "900 K": 0.0073}, "c": {"600 K": 0.00019, "900 K": 0.011}}, "undoped_carriers_of_each_sign_per_cm3": {"600 K": 1000000000000000.0, "900 K": 6.6e+16}, "fermi_level_below_the_valence_band_top_eV": {"300 K": [-0.05, 0.02, 0.17, null], "600 K": [-0.16, -0.03, 0.15, null], "900 K": [-0.29, -0.1, 0.12, null]}, "conductivity_mass_in_electron_masses": {"300 K": [0.32, 0.33, 0.39, null], "600 K": [0.36, 0.36, 0.41, null], "900 K": [0.4, 0.4, 0.44, null]}, "seebeck_mass_in_electron_masses": {"300 K": [0.41, 0.42, 0.46, null], "600 K": [0.44, 0.44, 0.46, null], "900 K": [0.45, 0.45, 0.46, null]}, "highest_power_factor_over_relaxation_time_1e10_W_per_m_K2_s": {"300 K": 3.5, "600 K": 9.4, "900 K": 16}, "doping_at_that_power_factor_per_cm3": {"300 K": 3e+19, "600 K": 7e+19, "900 K": 1e+20}, "seebeck_coefficient_at_that_power_factor_microvolt_per_K": {"300 K": 130, "600 K": 137, "900 K": 148}, "gap_of_these_bands_eV": 1.1}, "ground_state": {"method": "r²SCAN+rVV10", "program": "dft", "energy_above_hull_meV_per_atom": 14, "magnetic_order": "none"}, "notes_on_the_results": {"notes": ["The bands are r²SCAN's, corrected by a fit to HSE06's own levels at 43 k-points. Near the edges the fit misses a point that is left out of it by about 4 meV, on average.", "The bands have a gap of 1.10 eV, against a gap of 0.77 eV in r²SCAN with spin–orbit coupling.", "The sums count the calculated bands' states within 1.2 eV of the band edges, with BoltzTraP2's limit on the Fermi function's argument (fd._FD_XMAX) set to 60. For the second set, our script finds the mean squared velocity at each energy in bins of 0.005 meV, on up to eight randomly shifted k-meshes.", "BoltzTraP2 interpolated the bands from 214 k-points that symmetry leaves distinct, and misses further points near the edges by about 2 meV. The crystal's lattice planes lie up to 17.1 Å apart, so each k-point near a band edge was put on a line of 12 across the zone, at right angles to those planes. As a check, the sums were repeated with lines of half as many, and with a Fourier series that is smoother from one line to the next, each time with other random shifts. That changes the given tables of Seebeck coefficients and conductivities by 2% or less, with a coefficient's size taken as at least 86 μV/K and at most 500.", "The undoped values hang on the gap, and the coefficient above all on the assumption that electrons and holes have the same relaxation time. At 600 and 900 K they hold only for a perfect crystal, since a real one's defects can outnumber so few carriers. At 300 K so few carriers cross the gap that they aren't given.", "A null Seebeck coefficient at one doping is where the Fermi level would lie over 0.5 eV beyond the gap, which wasn't calculated.", "The remaining notes are on the crystal's structure and ground state.", "The crystal lies 14 meV per atom above another structure of this formula, one from our own calculations in space group Cm."]}, "run_times": {"this_property": ["r²SCAN single point, 2 runs (8 atoms): 11 s (72 k-points) and 16 s (243 k-points) on 4 vCPUs (AMD EPYC).", "r²SCAN single point with band energies, 2 runs (8 atoms, 128 k-points): 17 s (bands at 18 k-points) and 32 s (bands at 79 k-points) on 4 vCPUs (AMD EPYC).", "r²SCAN+SOC single point with band energies, 4 runs (8 atoms, 98 k-points): from 11 s (bands at 7 k-points) to 28 s (bands at 68 k-points) on 16 vCPUs (AMD EPYC), summing to 73 s.", "r²SCAN+SOC single point with band energies (8 atoms, 98 k-points, bands at 4 k-points): 18 s on 4 vCPUs (AMD EPYC).", "Gaussian-process model of a hybrid's correction to the bands, 3 runs: 1 to 2 s each on 4 vCPUs (AMD EPYC), summing to 5 s.", "HSE06+SOC single point with band energies, 2 runs (8 atoms, 16 k-points, light settings): 3.7 min (bands at 17 k-points) and 4.8 min (bands at 22 k-points) on 16 vCPUs (AMD EPYC).", "r²SCAN+SOC single point with band energies (8 atoms, 98 k-points, bands at 117 k-points): 87 s on 16 vCPUs (Intel Xeon).", "BoltzTraP2, band interpolation and Boltzmann transport, 3 runs (8 atoms, 18 bands): from 42 s to 47 s (both of those: 214 irreducible k-points) on 4 vCPUs (AMD EPYC), summing to 2.2 min.", "Together these used 3.2 vCPU-hours."]}}